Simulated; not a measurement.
{"series": "Core levels after adsorption of SiH3(NiPr2) on monoclinic HfO₂(-111)", "what_changes": "how the surface is ended", "about": "These values are gathered from the members' own records, and the series may have further members that aren't given here. A pair of members is compared in the methods that have both. The methods disagree on it if two put it in opposite orders, each by more than any stated margin, and it's otherwise too close to tell if one is within that margin. Signs are counted likewise. A percentage is null where the mean size is within the margin. Agreement between methods doesn't show that they're right.", "quantities": [{"quantity": "Si 2p3/2 binding energy from the clean face's vacuum level, in eV", "methods_and_checks": ["Plane-wave PAW DFT in VASP 6.6.1, as the difference of total energies with and without a core hole, corrected on a surface for the hole's periodic images. Each functional takes the same structure, which r²SCAN+rVV10 in our DFT code relaxed, mostly from a learned potential's proposal. Each element's binding energies are tied to one measured line, so the functionals' agreement on their size shows little, and it's their changes between members that test them. The runs have a frozen core, and on our test molecules r²SCAN's 2p shifts of Al, Si, P and S were on average 6 to 7% larger than all-electron PySCF's, by up to 0.6 eV, and some metals' were off by as large a share or more. A small shift whose initial- and final-state parts nearly cancel can be off by a larger one. A member with unlike atoms of an element gives the sort that its note names. Unless the quantity names an element, that atom can be of another element from one member to the next, as the one that binds comes first. Outside metals each face has its own zero, its vacuum level, so a change of binding energy between faces includes that of their potentials, and spectra wouldn't show it as it stands. Members can differ in their site and coverage, and their own records have the known errors."], "members": [{"member": "bare monoclinic HfO₂(-111)", "note": "2p3/2 of Si in SiH3(NiPr2), bonded to 3 H and N, and to O of the surface; its sort is unchecked against measurements", "r²SCAN": 105.72, "HSE06": 105.78, "PBEsol": 105.64}, {"member": "fluorinated monoclinic HfO₂(-111), with 18.3 F per nm²", "note": "2p3/2 of Si in SiH3(NiPr2), bonded to 3 H and N; its sort is unchecked against measurements", "r²SCAN": 106.84, "HSE06": 106.92, "PBEsol": 106.74}, {"member": "hydroxylated monoclinic HfO₂(-111), with 2.3 terminal OH and 2.3 bridging OH per nm²", "note": "2p3/2 of Si in SiH3(NiPr2), bonded to 3 H and N, and to O of the surface; its sort is unchecked against measurements", "r²SCAN": 105.89, "HSE06": 105.98, "PBEsol": 105.78}], "agreement": {"margin": 0.1, "all methods": {"on_each_member's_sign": {"agree": 3, "disagree": 0}, "on_each_pair's_order": {"agree": 3, "disagree": 0}}, "HSE06 against r²SCAN": {"on_each_member's_sign": {"agree": 3, "disagree": 0}, "on_each_pair's_order": {"agree": 3, "disagree": 0}, "mean_difference": 0.0767, "mean_absolute_difference_as_percent_of_the_mean_size": 0.1, "mean_absolute_difference_in_changes_between_members_as_percent_of_their_mean_size": 2.7}, "PBEsol against r²SCAN": {"on_each_member's_sign": {"agree": 3, "disagree": 0}, "on_each_pair's_order": {"agree": 3, "disagree": 0}, "mean_difference": -0.0967, "mean_absolute_difference_as_percent_of_the_mean_size": 0.1, "mean_absolute_difference_in_changes_between_members_as_percent_of_their_mean_size": 2.7}}}, {"quantity": "shift from free SiH3(NiPr2)'s Si bonded to 3 H and N, in eV", "methods_and_checks": ["Plane-wave PAW DFT in VASP 6.6.1, as the difference of total energies with and without a core hole, corrected on a surface for the hole's periodic images. Each functional takes the same structure, which r²SCAN+rVV10 in our DFT code relaxed, mostly from a learned potential's proposal. Each element's binding energies are tied to one measured line, so the functionals' agreement on their size shows little, and it's their changes between members that test them. The runs have a frozen core, and on our test molecules r²SCAN's 2p shifts of Al, Si, P and S were on average 6 to 7% larger than all-electron PySCF's, by up to 0.6 eV, and some metals' were off by as large a share or more. A small shift whose initial- and final-state parts nearly cancel can be off by a larger one. A member with unlike atoms of an element gives the sort that its note names. Unless the quantity names an element, that atom can be of another element from one member to the next, as the one that binds comes first. Outside metals each face has its own zero, its vacuum level, so a change of binding energy between faces includes that of their potentials, and spectra wouldn't show it as it stands. Members can differ in their site and coverage, and their own records have the known errors."], "members": [{"member": "bare monoclinic HfO₂(-111)", "note": "2p3/2 of Si in SiH3(NiPr2), bonded to 3 H and N, and to O of the surface; counted from free SiH3(NiPr2)'s Si bonded to 3 H and N; its sort is unchecked against measurements", "r²SCAN": -0.69, "HSE06": -0.66, "PBEsol": -0.74}, {"member": "fluorinated monoclinic HfO₂(-111), with 18.3 F per nm²", "note": "2p3/2 of Si in SiH3(NiPr2), bonded to 3 H and N; counted from free SiH3(NiPr2)'s Si bonded to 3 H and N; its sort is unchecked against measurements", "r²SCAN": 0.42, "HSE06": 0.48, "PBEsol": 0.36}, {"member": "hydroxylated monoclinic HfO₂(-111), with 2.3 terminal OH and 2.3 bridging OH per nm²", "note": "2p3/2 of Si in SiH3(NiPr2), bonded to 3 H and N, and to O of the surface; counted from free SiH3(NiPr2)'s Si bonded to 3 H and N; its sort is unchecked against measurements", "r²SCAN": -0.52, "HSE06": -0.46, "PBEsol": -0.61}], "agreement": {"margin": 0.1, "all methods": {"on_each_member's_sign": {"agree": 3, "disagree": 0}, "on_each_pair's_order": {"agree": 3, "disagree": 0}}, "HSE06 against r²SCAN": {"on_each_member's_sign": {"agree": 3, "disagree": 0}, "on_each_pair's_order": {"agree": 3, "disagree": 0}, "mean_difference": 0.05, "mean_absolute_difference_as_percent_of_the_mean_size": 9.2, "mean_absolute_difference_in_changes_between_members_as_percent_of_their_mean_size": 2.7}, "PBEsol against r²SCAN": {"on_each_member's_sign": {"agree": 3, "disagree": 0}, "on_each_pair's_order": {"agree": 3, "disagree": 0}, "mean_difference": -0.0667, "mean_absolute_difference_as_percent_of_the_mean_size": 12.3, "mean_absolute_difference_in_changes_between_members_as_percent_of_their_mean_size": 3.6}}}, {"quantity": "N 1s binding energy from the clean face's vacuum level, in eV", "methods_and_checks": ["Plane-wave PAW DFT in VASP 6.6.1, as the difference of total energies with and without a core hole, corrected on a surface for the hole's periodic images. Each functional takes the same structure, which r²SCAN+rVV10 in our DFT code relaxed, mostly from a learned potential's proposal. Each element's binding energies are tied to one measured line, so the functionals' agreement on their size shows little, and it's their changes between members that test them. The runs have a frozen core, and on our test molecules r²SCAN's 2p shifts of Al, Si, P and S were on average 6 to 7% larger than all-electron PySCF's, by up to 0.6 eV, and some metals' were off by as large a share or more. A small shift whose initial- and final-state parts nearly cancel can be off by a larger one. A member with unlike atoms of an element gives the sort that its note names. Unless the quantity names an element, that atom can be of another element from one member to the next, as the one that binds comes first. Outside metals each face has its own zero, its vacuum level, so a change of binding energy between faces includes that of their potentials, and spectra wouldn't show it as it stands. Members can differ in their site and coverage, and their own records have the known errors."], "members": [{"member": "bare monoclinic HfO₂(-111)", "note": "1s of N in SiH3(NiPr2), bonded to 2 C and Si, and to Hf of the surface; its sort is unchecked against measurements", "r²SCAN": 403.29, "HSE06": 403.38, "PBEsol": 403.47}, {"member": "fluorinated monoclinic HfO₂(-111), with 18.3 F per nm²", "note": "1s of N in SiH3(NiPr2), bonded to 2 C and Si; its sort is unchecked against measurements", "r²SCAN": 403.85, "HSE06": 403.89, "PBEsol": 404.01}, {"member": "hydroxylated monoclinic HfO₂(-111), with 2.3 terminal OH and 2.3 bridging OH per nm²", "note": "1s of N in SiH3(NiPr2), bonded to 2 C and Si; its sort is unchecked against measurements", "r²SCAN": 402.96, "HSE06": 403.04, "PBEsol": 403.14}], "agreement": {"margin": 0.1, "all methods": {"on_each_member's_sign": {"agree": 3, "disagree": 0}, "on_each_pair's_order": {"agree": 3, "disagree": 0}}, "HSE06 against r²SCAN": {"on_each_member's_sign": {"agree": 3, "disagree": 0}, "on_each_pair's_order": {"agree": 3, "disagree": 0}, "mean_difference": 0.07, "mean_absolute_difference_as_percent_of_the_mean_size": 0.0, "mean_absolute_difference_in_changes_between_members_as_percent_of_their_mean_size": 5.6}, "PBEsol against r²SCAN": {"on_each_member's_sign": {"agree": 3, "disagree": 0}, "on_each_pair's_order": {"agree": 3, "disagree": 0}, "mean_difference": 0.173, "mean_absolute_difference_as_percent_of_the_mean_size": 0.0, "mean_absolute_difference_in_changes_between_members_as_percent_of_their_mean_size": 2.2}}}, {"quantity": "shift from free SiH3(NiPr2)'s N bonded to 2 C and Si, in eV", "methods_and_checks": ["Plane-wave PAW DFT in VASP 6.6.1, as the difference of total energies with and without a core hole, corrected on a surface for the hole's periodic images. Each functional takes the same structure, which r²SCAN+rVV10 in our DFT code relaxed, mostly from a learned potential's proposal. Each element's binding energies are tied to one measured line, so the functionals' agreement on their size shows little, and it's their changes between members that test them. The runs have a frozen core, and on our test molecules r²SCAN's 2p shifts of Al, Si, P and S were on average 6 to 7% larger than all-electron PySCF's, by up to 0.6 eV, and some metals' were off by as large a share or more. A small shift whose initial- and final-state parts nearly cancel can be off by a larger one. A member with unlike atoms of an element gives the sort that its note names. Unless the quantity names an element, that atom can be of another element from one member to the next, as the one that binds comes first. Outside metals each face has its own zero, its vacuum level, so a change of binding energy between faces includes that of their potentials, and spectra wouldn't show it as it stands. Members can differ in their site and coverage, and their own records have the known errors."], "members": [{"member": "bare monoclinic HfO₂(-111)", "note": "1s of N in SiH3(NiPr2), bonded to 2 C and Si, and to Hf of the surface; counted from free SiH3(NiPr2)'s N bonded to 2 C and Si; its sort is unchecked against measurements", "r²SCAN": -0.35, "HSE06": -0.28, "PBEsol": -0.33}, {"member": "fluorinated monoclinic HfO₂(-111), with 18.3 F per nm²", "note": "1s of N in SiH3(NiPr2), bonded to 2 C and Si; counted from free SiH3(NiPr2)'s N bonded to 2 C and Si; its sort is unchecked against measurements", "r²SCAN": 0.22, "HSE06": 0.23, "PBEsol": 0.2}, {"member": "hydroxylated monoclinic HfO₂(-111), with 2.3 terminal OH and 2.3 bridging OH per nm²", "note": "1s of N in SiH3(NiPr2), bonded to 2 C and Si; counted from free SiH3(NiPr2)'s N bonded to 2 C and Si; its sort is unchecked against measurements", "r²SCAN": -0.67, "HSE06": -0.62, "PBEsol": -0.67}], "agreement": {"margin": 0.1, "all methods": {"on_each_member's_sign": {"agree": 3, "disagree": 0}, "on_each_pair's_order": {"agree": 3, "disagree": 0}}, "HSE06 against r²SCAN": {"on_each_member's_sign": {"agree": 3, "disagree": 0}, "on_each_pair's_order": {"agree": 3, "disagree": 0}, "mean_difference": 0.0433, "mean_absolute_difference_as_percent_of_the_mean_size": 10.5, "mean_absolute_difference_in_changes_between_members_as_percent_of_their_mean_size": 6.7}, "PBEsol against r²SCAN": {"on_each_member's_sign": {"agree": 3, "disagree": 0}, "on_each_pair's_order": {"agree": 3, "disagree": 0}, "mean_difference": 0.0, "mean_absolute_difference_as_percent_of_the_mean_size": 3.2, "mean_absolute_difference_in_changes_between_members_as_percent_of_their_mean_size": 4.5}}}, {"quantity": "C 1s binding energy from the clean face's vacuum level, in eV", "methods_and_checks": ["Plane-wave PAW DFT in VASP 6.6.1, as the difference of total energies with and without a core hole, corrected on a surface for the hole's periodic images. Each functional takes the same structure, which r²SCAN+rVV10 in our DFT code relaxed, mostly from a learned potential's proposal. Each element's binding energies are tied to one measured line, so the functionals' agreement on their size shows little, and it's their changes between members that test them. The runs have a frozen core, and on our test molecules r²SCAN's 2p shifts of Al, Si, P and S were on average 6 to 7% larger than all-electron PySCF's, by up to 0.6 eV, and some metals' were off by as large a share or more. A small shift whose initial- and final-state parts nearly cancel can be off by a larger one. A member with unlike atoms of an element gives the sort that its note names. Unless the quantity names an element, that atom can be of another element from one member to the next, as the one that binds comes first. Outside metals each face has its own zero, its vacuum level, so a change of binding energy between faces includes that of their potentials, and spectra wouldn't show it as it stands. Members can differ in their site and coverage, and their own records have the known errors."], "members": [{"member": "bare monoclinic HfO₂(-111)", "note": "1s of C in SiH3(NiPr2), bonded to H, N and 2 C; its sort is unchecked against measurements", "r²SCAN": 290.62, "HSE06": 290.69, "PBEsol": 290.69}, {"member": "fluorinated monoclinic HfO₂(-111), with 18.3 F per nm²", "note": "1s of C in SiH3(NiPr2), bonded to H, N and 2 C; its sort is unchecked against measurements", "r²SCAN": 291.37, "HSE06": 291.42, "PBEsol": 291.42}, {"member": "hydroxylated monoclinic HfO₂(-111), with 2.3 terminal OH and 2.3 bridging OH per nm²", "note": "1s of C in SiH3(NiPr2), bonded to H, N and 2 C; its sort is unchecked against measurements", "r²SCAN": 290.54, "HSE06": 290.62, "PBEsol": 290.59}], "agreement": {"margin": 0.1, "all methods": {"on_each_member's_sign": {"agree": 3, "disagree": 0}, "on_each_pair's_order": {"agree": 2, "disagree": 0, "too_close_to_tell": 1}}, "HSE06 against r²SCAN": {"on_each_member's_sign": {"agree": 3, "disagree": 0}, "on_each_pair's_order": {"agree": 2, "disagree": 0, "too_close_to_tell": 1}, "mean_difference": 0.0667, "mean_absolute_difference_as_percent_of_the_mean_size": 0.0, "mean_absolute_difference_in_changes_between_members_as_percent_of_their_mean_size": 3.6}, "PBEsol against r²SCAN": {"on_each_member's_sign": {"agree": 3, "disagree": 0}, "on_each_pair's_order": {"agree": 2, "disagree": 0, "too_close_to_tell": 1}, "mean_difference": 0.0567, "mean_absolute_difference_as_percent_of_the_mean_size": 0.0, "mean_absolute_difference_in_changes_between_members_as_percent_of_their_mean_size": 2.4}}}, {"quantity": "shift from free SiH3(NiPr2)'s C bonded to H, N and 2 C, in eV", "methods_and_checks": ["Plane-wave PAW DFT in VASP 6.6.1, as the difference of total energies with and without a core hole, corrected on a surface for the hole's periodic images. Each functional takes the same structure, which r²SCAN+rVV10 in our DFT code relaxed, mostly from a learned potential's proposal. Each element's binding energies are tied to one measured line, so the functionals' agreement on their size shows little, and it's their changes between members that test them. The runs have a frozen core, and on our test molecules r²SCAN's 2p shifts of Al, Si, P and S were on average 6 to 7% larger than all-electron PySCF's, by up to 0.6 eV, and some metals' were off by as large a share or more. A small shift whose initial- and final-state parts nearly cancel can be off by a larger one. A member with unlike atoms of an element gives the sort that its note names. Unless the quantity names an element, that atom can be of another element from one member to the next, as the one that binds comes first. Outside metals each face has its own zero, its vacuum level, so a change of binding energy between faces includes that of their potentials, and spectra wouldn't show it as it stands. Members can differ in their site and coverage, and their own records have the known errors."], "members": [{"member": "bare monoclinic HfO₂(-111)", "note": "1s of C in SiH3(NiPr2), bonded to H, N and 2 C; counted from free SiH3(NiPr2)'s C bonded to H, N and 2 C; its sort is unchecked against measurements", "r²SCAN": -0.73, "HSE06": -0.72, "PBEsol": -0.74}, {"member": "fluorinated monoclinic HfO₂(-111), with 18.3 F per nm²", "note": "1s of C in SiH3(NiPr2), bonded to H, N and 2 C; counted from free SiH3(NiPr2)'s C bonded to H, N and 2 C; its sort is unchecked against measurements", "r²SCAN": 0.01, "HSE06": 0.01, "PBEsol": -0.01}, {"member": "hydroxylated monoclinic HfO₂(-111), with 2.3 terminal OH and 2.3 bridging OH per nm²", "note": "1s of C in SiH3(NiPr2), bonded to H, N and 2 C; counted from free SiH3(NiPr2)'s C bonded to H, N and 2 C; its sort is unchecked against measurements", "r²SCAN": -0.82, "HSE06": -0.79, "PBEsol": -0.84}], "agreement": {"margin": 0.1, "all methods": {"on_each_member's_sign": {"agree": 2, "disagree": 0, "too_close_to_tell": 1}, "on_each_pair's_order": {"agree": 2, "disagree": 0, "too_close_to_tell": 1}}, "HSE06 against r²SCAN": {"on_each_member's_sign": {"agree": 2, "disagree": 0, "too_close_to_tell": 1}, "on_each_pair's_order": {"agree": 2, "disagree": 0, "too_close_to_tell": 1}, "mean_difference": 0.0133, "mean_absolute_difference_as_percent_of_the_mean_size": 2.6, "mean_absolute_difference_in_changes_between_members_as_percent_of_their_mean_size": 3.6}, "PBEsol against r²SCAN": {"on_each_member's_sign": {"agree": 2, "disagree": 0, "too_close_to_tell": 1}, "on_each_pair's_order": {"agree": 2, "disagree": 0, "too_close_to_tell": 1}, "mean_difference": -0.0167, "mean_absolute_difference_as_percent_of_the_mean_size": 3.2, "mean_absolute_difference_in_changes_between_members_as_percent_of_their_mean_size": 1.2}}}, {"quantity": "shift from free SiH3(NiPr2)'s C bonded to 3 H and C, in eV", "methods_and_checks": ["Plane-wave PAW DFT in VASP 6.6.1, as the difference of total energies with and without a core hole, corrected on a surface for the hole's periodic images. Each functional takes the same structure, which r²SCAN+rVV10 in our DFT code relaxed, mostly from a learned potential's proposal. Each element's binding energies are tied to one measured line, so the functionals' agreement on their size shows little, and it's their changes between members that test them. The runs have a frozen core, and on our test molecules r²SCAN's 2p shifts of Al, Si, P and S were on average 6 to 7% larger than all-electron PySCF's, by up to 0.6 eV, and some metals' were off by as large a share or more. A small shift whose initial- and final-state parts nearly cancel can be off by a larger one. A member with unlike atoms of an element gives the sort that its note names. Unless the quantity names an element, that atom can be of another element from one member to the next, as the one that binds comes first. Outside metals each face has its own zero, its vacuum level, so a change of binding energy between faces includes that of their potentials, and spectra wouldn't show it as it stands. Members can differ in their site and coverage, and their own records have the known errors."], "members": [{"member": "bare monoclinic HfO₂(-111)", "note": "1s of C in SiH3(NiPr2), bonded to 3 H and C; the mean of 2 at -0.61 and 2 at -0.33 in r²SCAN; counted from free SiH3(NiPr2)'s C bonded to 3 H and C; its sort is unchecked against measurements", "r²SCAN": -0.47, "HSE06": -0.46, "PBEsol": -0.5}, {"member": "fluorinated monoclinic HfO₂(-111), with 18.3 F per nm²", "note": "1s of C in SiH3(NiPr2), bonded to 3 H and C; counted from free SiH3(NiPr2)'s C bonded to 3 H and C; its sort is unchecked against measurements", "r²SCAN": -0.23, "HSE06": -0.23, "PBEsol": -0.26}, {"member": "hydroxylated monoclinic HfO₂(-111), with 2.3 terminal OH and 2.3 bridging OH per nm²", "note": "1s of C in SiH3(NiPr2), bonded to 3 H and C; counted from free SiH3(NiPr2)'s C bonded to 3 H and C; its sort is unchecked against measurements", "r²SCAN": -0.77, "HSE06": -0.75, "PBEsol": -0.79}], "agreement": {"margin": 0.1, "all methods": {"on_each_member's_sign": {"agree": 3, "disagree": 0}, "on_each_pair's_order": {"agree": 3, "disagree": 0}}, "HSE06 against r²SCAN": {"on_each_member's_sign": {"agree": 3, "disagree": 0}, "on_each_pair's_order": {"agree": 3, "disagree": 0}, "mean_difference": 0.01, "mean_absolute_difference_as_percent_of_the_mean_size": 2.0, "mean_absolute_difference_in_changes_between_members_as_percent_of_their_mean_size": 3.7}, "PBEsol against r²SCAN": {"on_each_member's_sign": {"agree": 3, "disagree": 0}, "on_each_pair's_order": {"agree": 3, "disagree": 0}, "mean_difference": -0.0267, "mean_absolute_difference_as_percent_of_the_mean_size": 5.4, "mean_absolute_difference_in_changes_between_members_as_percent_of_their_mean_size": 1.9}}}, {"quantity": "shift from the substrate's own line, of a surface atom that the species has changed, in eV", "methods_and_checks": ["Plane-wave PAW DFT in VASP 6.6.1, as the difference of total energies with and without a core hole, corrected on a surface for the hole's periodic images. Each functional takes the same structure, which r²SCAN+rVV10 in our DFT code relaxed, mostly from a learned potential's proposal. Each element's binding energies are tied to one measured line, so the functionals' agreement on their size shows little, and it's their changes between members that test them. The runs have a frozen core, and on our test molecules r²SCAN's 2p shifts of Al, Si, P and S were on average 6 to 7% larger than all-electron PySCF's, by up to 0.6 eV, and some metals' were off by as large a share or more. A small shift whose initial- and final-state parts nearly cancel can be off by a larger one. A member with unlike atoms of an element gives the sort that its note names. Unless the quantity names an element, that atom can be of another element from one member to the next, as the one that binds comes first. Outside metals each face has its own zero, its vacuum level, so a change of binding energy between faces includes that of their potentials, and spectra wouldn't show it as it stands. Members can differ in their site and coverage, and their own records have the known errors."], "members": [{"member": "bare monoclinic HfO₂(-111)", "note": "4f7/2 of surface Hf bonded to 6 O, and to N of the species; its sort is unchecked against measurements", "r²SCAN": -0.04, "HSE06": -0.01, "PBEsol": -0.05}, {"member": "fluorinated monoclinic HfO₂(-111), with 18.3 F per nm²", "note": "4f7/2 of surface Hf bonded to 3 O, 4 F and H; its own record has a doubt; its sort is unchecked against measurements. Its energy was slow to settle, probably as electrons drifted into a level that the hole pulls down, so every functional's value may include some or all of that transfer.", "HSE06": 0.67, "PBEsol": 0.64}, {"member": "hydroxylated monoclinic HfO₂(-111), with 2.3 terminal OH and 2.3 bridging OH per nm²", "note": "1s of surface O bonded to 3 Hf, and to Si of the species; its sort is unchecked against measurements", "r²SCAN": 0.76, "HSE06": 0.76, "PBEsol": 0.69}]}]}